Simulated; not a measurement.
{"formula": "Pd4Au3Bi2", "space_group": "C2/m", "property": "plasma frequency and Fermi velocity", "method": {"name": "r²SCAN", "program": "The DFT code and BoltzTraP2 26.3.1", "known_error": "In our tests on 28 metals, its plasma frequencies missed the measured ones by 13% in the median and were mostly too high, most of all in the magnets Fe and FeSn, at 1.7 and 2.6 times the measured."}, "notes": ["BoltzTraP2 interpolated the bands from 2647 irreducible k-points. The sums over the Fermi surface are at 300 K, without spin–orbit coupling. The plasma frequency is Drude's, unscreened. All electrons are taken to have one mean free path λ, which isn't calculated. Correlations that make electrons heavier are left out."], "structure": {"cell": {"a": 8.045, "b": 4.628, "c": 8.817, "beta": 90.26}, "sites": [["Pd", "4i", 0.0003, 0, 0.3345], ["Pd", "4i", 0.3336, 0, 0.1187], ["Au", "2a", 0, 0, 0], ["Au", "4i", 0.3336, 0, 0.4507], ["Bi", "4i", 0.3331, 0, 0.7878]], "relaxed_in": "r²SCAN", "starting_structure": "a calculated one from the Alexandria database"}, "values": {"plasma_frequency_eV": 5.28, "rms_fermi_velocity_1e5_m_per_s": 6.83, "resistivity_times_mean_free_path_1e-16_ohm_m2": 13.4, "lowest_plasma_frequency_eV": 4.07, "highest_plasma_frequency_eV": 5.79, "resistivity_times_mean_free_path_along_best_axis_1e-16_ohm_m2": 11.3, "resistivity_times_mean_free_path_along_worst_axis_1e-16_ohm_m2": 20.7}, "ground_state": {"method": "r²SCAN", "program": "dft", "energy_above_hull_meV_per_atom": 59, "magnetic_order": "none"}, "notes_on_the_results": {"notes": ["The plasma frequency is 5.79 eV along a, 5.79 along b and 4.07 along c, with a root mean square of 5.28. On their own k-mesh, these sums have 0.42 states per eV and atom at the Fermi level.", "The resistivity times λ is 11.3 × 10⁻¹⁶ Ω m² along a, 11.4 along b and 20.7 along c, with a harmonic mean of 13.4.", "The remaining notes are on the crystal's structure and ground state.", "The crystal's structure is within 0.1 Å of space group P-3m1."]}, "run_times": {"this_property": ["r²SCAN single point with band energies, 9 runs (9 atoms, 288 k-points): from 11 s (bands at 124 k-points) to 23 s (bands at 320 k-points) on 16 vCPUs (AMD EPYC), summing to 3.1 min.", "BoltzTraP2, band interpolation and Boltzmann transport, 4 runs (9 atoms, 5 bands): from 6 s (124 irreducible k-points) to 39 s (2,647 irreducible k-points) on 4 vCPUs (AMD EPYC), summing to 60 s.", "Together these used 54 vCPU-minutes."]}}